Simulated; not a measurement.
{"formula": "BaRh2GeP", "space_group": "I4mm", "property": "surface energy and work function", "of": {"face": "(1 0 3)", "terminations": ["Rh, with P at 0.69 Å beneath it as cut", "Rh, with Ge at 0.50 Å beneath it as cut"]}, "method": {"name": "r²SCAN on a slab", "program": "dft", "known_error": "In our r²SCAN tests, work functions were 0.2 eV too low on average and up to 0.7 (37 faces of 16 crystals), and five elements' mean surface energies within 21% of measurement; compounds' are untested."}, "notes": ["The surface stress is rough: in our test on one face of a metal, it went from 0.8 to 1.9 N/m with the mesh and the thickness.", "The slab's two sides differ, so its energy and stress are their means, and any pair of numbers is in the order of the terminations.", "The slab is bare and stoichiometric. A learned potential (PET-OMat) chose its cut and starting positions, from which r²SCAN relaxed it, with its middle held. A reconstruction may have been missed, and no other thickness was tried."], "caution": "Some of these results are doubtful; see the notes after them.", "values": {"mean_surface_energy_J_per_m2": 0.99, "work_function_eV": [3.68, 3.73], "mean_tensile_surface_stress_averaged_over_directions_N_per_m": -0.1, "outer_atoms_move_out_from_slab_middle_A": [{"Rh": -0.36}, {"Rh": -0.25}]}, "structure": {"cell": {"a": 4.014, "c": 12.941}, "sites": [["Ba", "2a", 0, 0, 0], ["Rh", "4b", 0, 0.5, 0.2368], ["Ge", "2a", 0, 0, 0.3461], ["P", "2a", 0, 0, 0.6482]], "relaxed_in": "r²SCAN", "starting_structure": "a calculated one from the Open Quantum Materials Database", "slab": {"atoms": 25, "thickness_A": 14.7, "surface_cell": {"a": 4.01, "b": 9.06, "gamma": 102.8}}}, "ground_state": {"method": "r²SCAN", "program": "dft", "energy_above_hull_meV_per_atom": 0, "magnetic_order": "none"}, "notes_on_the_results": {"notes": ["Those differ slightly, which adds to the error of any difference between the runs, and can by itself fail a check.", "The cut breaks 5.6 Ba–Ge (3.47 Å), 5.6 Ba–P (3.43 Å), 5.6 Rh–Rh (2.84 Å), 2.8 Rh–Ge (2.46 Å) and 2.8 Rh–P (2.31 Å) bonds per nm², for the two new faces together."]}, "run_times": {"this_property": ["The learned potential PET-OMat, first guess at the structure, which DFT may not use (5 atoms): 29 s on 4 vCPUs (AMD EPYC).", "The learned potential PET-OMat, screening and relaxations of candidate slabs, 3 runs (at most 112 atoms): from 34 s (1 face) to 2.0 min (12 faces) on 16 vCPUs (AMD EPYC), summing to 3.5 min.", "r²SCAN relaxation in a fixed cell (20 atoms, 49 k-points, cell with vacuum, 3 steps): 57 s on 16 vCPUs (AMD EPYC).", "r²SCAN single point (20 atoms, 100 k-points, cell with vacuum): 39 s on 16 vCPUs (AMD EPYC).", "r²SCAN single point, 5 runs: from 38 s (10 atoms, 952 k-points) to 67 s (40 atoms, 56 k-points, cell with vacuum) on 16 vCPUs, summing to 4.4 min.", "r²SCAN single point, 2 runs (5 atoms): 1.9 min (1,904 k-points) and 1.9 min (1,932 k-points) on 4 vCPUs (Intel Xeon).", "r²SCAN relaxation in a fixed cell, 3 runs (cell with vacuum): from 36 s (20 atoms, 81 k-points, 5 steps) to 7.5 min (40 atoms, 30 k-points, 10 steps) on 16 vCPUs, summing to 9.0 min.", "Together these used 5.2 vCPU-hours.", "These runs were for 4 cuts of its faces together."]}}